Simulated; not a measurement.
{"formula": "Cu2ZnSiTe2S2", "space_group": "Fmm2", "property": "effective masses", "method": {"name": "r²SCAN without spin–orbit coupling or phonons, as the bare bands' conductivity masses, averaged over each edge's carriers at 300 K", "program": "The DFT code and BoltzTraP2 26.3.1"}, "notes": ["A carrier's mass is the harmonic mean over directions.", "The distance to the next band is the least at one k-point, among the states within 0.1 eV of the edge.", "Coordinates of k are in the reciprocal axes of the conventional cell.", "The remaining notes are on the crystal's structure and ground state.", "r²SCAN puts Cu's and Ag's filled d levels too high, so such a compound's gap is typically 0.6 to 1.1 eV too narrow, and can close."], "caution": "Some of these results are doubtful; see the notes after them.", "structure": {"cell": {"a": 7.853, "b": 8.047, "c": 11.154}, "sites": [["Cu", "8b", 0.25, 0.25, 0], ["Zn", "4a", 0, 0, 0.2111], ["Si", "4a", 0, 0, 0.7118], ["Te", "8c", 0, 0.2424, 0.852], ["S", "8d", 0.2293, 0, 0.5991]], "relaxed_in": "r²SCAN", "starting_structure": "a calculated one from the Open Quantum Materials Database"}, "values": {"electron_mass_mₑ": 0.32, "electron_masses_by_direction_mₑ": {"along a": 0.22, "along b": 0.36, "along c": 0.51}, "electron_density_of_states_mass_mₑ": 0.33, "effective_density_of_conduction_states_at_300_K_per_cm3": 4.7e+18, "conduction_bottom_at": "zone-boundary point k = (1, 0, 0)", "distance_to_the_next_conduction_band_eV": 1.57, "hole_mass_mₑ": 0.51, "hole_masses_by_direction_mₑ": {"along a": 0.21, "along b": 1.4, "along c": 3.1}, "hole_density_of_states_mass_mₑ": 0.88, "effective_density_of_valence_states_at_300_K_per_cm3": 2.1e+19, "valence_top_at": "zone-boundary point k = (1, 0, 0)", "distance_to_the_next_valence_band_eV": 0.74}, "ground_state": {"method": "r²SCAN", "program": "dft", "energy_above_hull_meV_per_atom": 81, "magnetic_order": "none"}, "notes_on_the_results": {"notes": ["The gap of these bands, 0.42 eV, is well under HSE06's with spin–orbit coupling, 0.95, so a light band's mass is probably too light."], "on_the_method": {"known_error": "These bands' gap is far from HSE06's, which our tests don't cover, and a light band's mass can then be off by a factor of two or more."}}, "run_times": {"this_property": ["r²SCAN single point with band energies (8 atoms, 128 k-points, bands at 62 k-points): 21 s on 4 vCPUs (AMD EPYC).", "r²SCAN single point with band energies, 5 runs (8 atoms, 128 k-points): from 15 s (bands at 172 k-points) to 32 s (bands at 253 k-points) on 16 vCPUs (AMD EPYC), summing to 1.7 min.", "BoltzTraP2, band interpolation and Boltzmann transport (8 atoms, 3 bands, 657 irreducible k-points): 27 s on 4 vCPUs (Intel Xeon).", "Together these used 31 vCPU-minutes."]}}